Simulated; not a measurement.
{"material": "SrSi on AlN(10-10)", "family": "contacts to nitride semiconductors", "design": {"semiconductor": "AlN", "face": "(10-10)", "contact": "SrSi"}, "name": "SrSi on AlN(10-10)", "semiconductor": "AlN", "semiconductor_face": "(10-10)", "contact": "SrSi", "contact_structure": "relaxed from COD 1538529", "contact_space_group": "Cmcm", "spin": "none, so any magnetic order is left out", "terminating_element": null, "segregated_element": null, "method": "Periodic cells of alternating semiconductor and contact, each with two interfaces and its own orientation of the contact, which takes the strain. The learned potential PET-MAD chose each cell's endings and arrangement. Our DFT code then relaxed all but the semiconductor's middle in r²SCAN (PAW, 480 eV). A barrier joins r²SCAN's Fermi level to the bulk's HSE06 band edges through the electrostatic potential in that middle, with spin–orbit coupling in the valence edge. It and the interface energy are means of the cell's two interfaces. The interface energy is against the bulk semiconductor and the strained contact, whose strain energy is the learned potential's, at the chemical potentials given, which are in the middle of any range that is left free, and against the pure element for any added atoms. That with no reservoir has each cell at the potentials that favour it least, of those that the two crystals allow. A relaxation has settled once its forces are under 0.12 eV/Å and the next step promises under 0.03 eV, or once they are under 0.35 eV/Å and two steps have gained under 0.03 eV.", "check_against_measurements": {"summary": "This method failed its comparison with measurements on such contacts. Against published electron barriers of 13 contacts on GaN and AlN, it was 1.16 eV off (root mean square), though studies of n-type and p-type layers differ by more than that among themselves. Within one study, the difference between two contacts was 1.00 eV off, which is worse than the 0.42 eV of predicting none. AlGaN₂, BN, most compounds and interface energies are unchecked. That comparison came before the search was made to favour stoichiometric faces, and a rerun of most of its cases was still worse than predicting none. The calculated gaps of GaN and AlN are 3.15 and 5.61 eV, against a measured 3.43 (Liu et al., MRS Proceedings) and 6.02 (Physical Review B 82, 075208, 2010). So these values are this method's, and aren't known to be a real contact's.", "properties": {}}, "notes": ["with one cell, the barrier is that of the arrangement found, and another search could give a different one", "every interface is clean and at 0 K; the search lets the outer 3 to 4 Å of each crystal mix, which for a reactive metal can take up most or all of the contact, as that may be only 11 Å thick", "the search is short and can miss the lowest arrangement, and the barriers have no image lowering or band bending", "the k-mesh is shifted to leave out the zone's centre, so states at a band's very edge aren't sampled; a negative barrier means that the Fermi level lies in the band, and its size is rough", "VASP supplied the band edges' small steps from the k-mesh to the true extrema, and the spin–orbit shift", "in choosing the cells, any more or less N than a stoichiometric face has was priced at whichever end of the semiconductor's range of chemical potentials favours it least"], "electron_barrier_eV": 2.24, "hole_barrier_eV": 3.37, "hse06_band_gap_eV": 5.61, "interface_energy_J_per_m2": 1.44, "interface_energy_with_no_reservoir_J_per_m2": 1.44, "values_are": "means over the cells", "cells_without_a_result": 0, "barrier_standard_error_eV": 0.27, "barrier_standard_error_is": "from the 0.27 eV by which such a contact's cells usually scatter", "chemical_potentials_against_the_elements_eV": {"Al": -1.63, "N": -1.63, "Sr": -0.55, "Si": -0.55}, "cells": [{"contact_face": "(010)", "contact_strains_percent": [3.1, 2.1], "area_angstrom2": 61.8, "formula": "Al72N72Si18Sr18", "electron_barrier_eV": 2.24, "hole_barrier_eV": 3.37, "interface_energy_J_per_m2": 1.44, "k_mesh": [6, 2, 1], "largest_force_eV_per_angstrom": 0.019, "relaxation_settled": true, "thickest_mixed_layer_angstrom": 0.0, "contact_atoms": 36, "contact_atoms_over_3.6_angstrom_from_the_semiconductors": 24, "structure_from_the_learned_potential": {"lattice_angstrom": [[0.0, 4.974, 0.0], [-12.424, 0.0, 0.0], [-5.698, 2.489, 41.004]], "species": ["Sr", "Sr", "Sr", "Si", "Si", "Si", "Si", "Si", "Si", "Sr", "Sr", "Sr", "Al", "N", "Al", "Al", "N", "N", "N", "Al", "N", "N", "Al", "Al", "N", "Al", "Al", "N", "Al", "Al", "N", "N", "N", "N", "Al", "Al", "N", "N", "N", "N", "Al", "Al", "Al", "Al", "Al", "N", "Al", "N", "Al", "N", "Al", "N", "Al", "N", "Al", "N", "Al", "N", "Al", "N", "Al", "N", "Al", "N", "Al", "N", "Al", "N", "Al", "N", "Al", "N", "Al", "N", "Al", "N", "Al", "N", "Al", "N", "Al", "N", "Al", "N", "Al", "N", "Al", "N", "Al", "N", "Al", "N", "Al", "N", "Al", "N", "Al", "N", "Al", "N", "Al", "N", "Al", "N", "Al", "N", "Al", "N", "Al", "N", "Al", "N", "Al", "N", "Al", "N", "Al", "N", "Al", "N", "Al", "N", "Al", "N", "Al", "Al", "Al", "Al", "N", "N", "N", "N", "Al", "Al", "N", "N", "N", "N", "Al", "Al", "N", "Al", "Al", "N", "Al", "Al", "N", "N", "Al", "N", "N", "N", "Al", "Al", "N", "Al", "Sr", "Sr", "Sr", "Si", "Si", "Si", "Si", "Si", "Si", "Sr", "Sr", "Sr", "Sr", "Sr", "Sr", "Si", "Si", "Si", "Si", "Si", "Si", "Sr", "Sr", "Sr"], "cartesian_positions_angstrom": [[-9.308, 2.698, -16.472], [-1.005, 2.701, -16.402], [-5.193, 2.701, -16.404], [-11.37, 0.201, -15.661], [-7.254, 0.203, -15.662], [-3.104, 0.199, -15.547], [-9.312, 0.22, -14.259], [-0.902, 0.234, -14.143], [-5.303, 0.228, -14.138], [-3.101, 2.686, -13.464], [-7.385, 2.68, -13.336], [-11.244, 2.682, -13.336], [-9.318, 4.91, -11.278], [-9.319, 3.054, -11.273], [-0.063, 4.909, -11.204], [-6.151, 4.909, -11.202], [-12.408, 3.077, -11.168], [-6.23, 3.077, -11.167], [-3.108, 3.09, -11.096], [-3.108, 4.861, -10.842], [-10.883, 0.593, -10.434], [-7.756, 0.593, -10.433], [-10.847, 2.504, -10.314], [-7.79, 2.504, -10.314], [-1.544, 0.609, -10.292], [-1.515, 2.502, -10.304], [-4.699, 2.502, -10.304], [-4.672, 0.609, -10.291], [-10.864, 4.975, -8.551], [-7.774, 4.975, -8.551], [-10.861, 3.08, -8.526], [-7.777, 3.08, -8.526], [-1.544, 3.081, -8.5], [-4.669, 3.081, -8.5], [-1.527, 4.97, -8.45], [-4.687, 4.97, -8.45], [-9.319, 0.598, -7.663], [-12.396, 0.601, -7.631], [-3.107, 0.596, -7.624], [-6.242, 0.601, -7.63], [-9.319, 2.497, -7.617], [-3.107, 2.5, -7.61], [-12.407, 2.5, -7.611], [-6.23, 2.5, -7.611], [-6.22, 0.012, -5.814], [-6.214, 3.089, -5.832], [-3.106, 0.009, -5.807], [-3.106, 3.087, -5.83], [0.008, 0.012, -5.814], [0.002, 3.089, -5.832], [-9.318, 0.014, -5.833], [-9.318, 3.087, -5.837], [-7.765, 2.501, -4.931], [-7.765, 0.602, -4.931], [-4.659, 2.501, -4.931], [-4.659, 0.602, -4.931], [-1.553, 2.501, -4.931], [-1.553, 0.602, -4.931], [-10.871, 2.501, -4.931], [-10.871, 0.602, -4.931], [-4.659, 0.014, -3.138], [-4.659, 3.089, -3.138], [-1.553, 0.014, -3.138], [-1.553, 3.089, -3.138], [-10.871, 0.014, -3.138], [-10.871, 3.089, -3.138], [-7.765, 0.014, -3.138], [-7.765, 3.089, -3.138], [-6.212, 2.501, -2.242], [-6.212, 0.602, -2.242], [-3.106, 2.501, -2.242], [-3.106, 0.602, -2.242], [0.0, 2.501, -2.242], [0.0, 0.602, -2.242], [-9.318, 2.501, -2.242], [-9.318, 0.602, -2.242], [-3.106, 0.014, -0.448], [-3.106, 3.089, -0.448], [0.0, 0.014, -0.448], [0.0, 3.089, -0.448], [-9.318, 0.014, -0.448], [-9.318, 3.089, -0.448], [-6.212, 0.014, -0.448], [-6.212, 3.089, -0.448], [-4.659, 2.501, 0.448], [-4.659, 0.602, 0.448], [-1.553, 2.501, 0.448], [-1.553, 0.602, 0.448], [-10.871, 2.501, 0.448], [-10.871, 0.602, 0.448], [-7.765, 2.501, 0.448], [-7.765, 0.602, 0.448], [-1.553, 0.014, 2.242], [-1.553, 3.089, 2.242], [-10.871, 0.014, 2.242], [-10.871, 3.089, 2.242], [-7.765, 0.014, 2.242], [-7.765, 3.089, 2.242], [-4.659, 0.014, 2.242], [-4.659, 3.089, 2.242], [-3.106, 2.501, 3.138], [-3.106, 0.602, 3.138], [0.0, 2.501, 3.138], [0.0, 0.602, 3.138], [-9.318, 2.501, 3.138], [-9.318, 0.602, 3.138], [-6.212, 2.501, 3.138], [-6.212, 0.602, 3.138], [0.0, 0.014, 4.931], [0.0, 3.089, 4.931], [-9.318, 0.014, 4.931], [-9.318, 3.089, 4.931], [-6.212, 0.014, 4.931], [-6.212, 3.089, 4.931], [-3.106, 0.014, 4.931], [-3.106, 3.089, 4.931], [-1.561, 2.5, 5.814], [-1.555, 0.603, 5.832], [-10.87, 2.496, 5.806], [-10.871, 0.602, 5.83], [-7.756, 2.5, 5.814], [-7.763, 0.603, 5.832], [-4.659, 2.501, 5.833], [-4.659, 0.601, 5.837], [-1.569, 4.989, 7.611], [-7.746, 4.989, 7.611], [-10.869, 4.988, 7.609], [-4.658, 4.986, 7.617], [-10.869, 3.085, 7.623], [-1.581, 3.09, 7.63], [-7.735, 3.09, 7.63], [-4.658, 3.086, 7.664], [-0.025, 2.486, 8.448], [-9.289, 2.486, 8.449], [-0.008, 0.597, 8.5], [-9.308, 0.596, 8.5], [-6.201, 0.596, 8.527], [-3.116, 0.596, 8.526], [-3.112, 2.491, 8.552], [-6.203, 2.49, 8.552], [-0.009, 3.1, 10.288], [-9.276, 4.991, 10.302], [-0.037, 4.991, 10.302], [-9.304, 3.098, 10.29], [-6.186, 4.994, 10.314], [-3.128, 4.994, 10.314], [-3.092, 3.083, 10.434], [-6.221, 3.082, 10.434], [-10.87, 2.377, 10.84], [-10.87, 0.606, 11.097], [-1.568, 0.595, 11.166], [-7.747, 0.593, 11.17], [-1.487, 2.427, 11.203], [-7.826, 2.426, 11.207], [-4.657, 0.57, 11.274], [-4.656, 2.426, 11.278], [-2.724, 0.2, 13.334], [-6.582, 0.2, 13.335], [-10.857, 0.207, 13.464], [-0.648, 2.725, 14.136], [-8.657, 2.724, 14.14], [-4.652, 2.711, 14.259], [-10.857, 2.691, 15.536], [-2.595, 2.694, 15.657], [-6.71, 2.695, 15.66], [-0.531, 0.22, 16.4], [-8.766, 0.219, 16.406], [-4.653, 0.217, 16.474], [-10.858, 2.699, 18.937], [-2.577, 2.698, 18.966], [-6.734, 2.698, 18.976], [-0.504, 0.209, 19.768], [-4.66, 0.209, 19.796], [-8.798, 0.21, 19.784], [-10.862, 0.208, 21.213], [-2.574, 0.208, 21.203], [-6.731, 0.208, 21.229], [-0.501, 2.698, 22.027], [-4.659, 2.698, 22.036], [-8.801, 2.699, 22.064]]}, "structure_relaxed_in_r2scan": {"lattice_angstrom": [[0.0, 4.974, 0.0], [-12.424, 0.0, 0.0], [-5.691, 2.485, 40.847]], "species": ["Sr", "Sr", "Sr", "Si", "Si", "Si", "Si", "Si", "Si", "Sr", "Sr", "Sr", "Al", "N", "Al", "Al", "N", "N", "N", "Al", "N", "N", "Al", "Al", "N", "Al", "Al", "N", "Al", "Al", "N", "N", "N", "N", "Al", "Al", "N", "N", "N", "N", "Al", "Al", "Al", "Al", "Al", "N", "Al", "N", "Al", "N", "Al", "N", "Al", "N", "Al", "N", "Al", "N", "Al", "N", "Al", "N", "Al", "N", "Al", "N", "Al", "N", "Al", "N", "Al", "N", "Al", "N", "Al", "N", "Al", "N", "Al", "N", "Al", "N", "Al", "N", "Al", "N", "Al", "N", "Al", "N", "Al", "N", "Al", "N", "Al", "N", "Al", "N", "Al", "N", "Al", "N", "Al", "N", "Al", "N", "Al", "N", "Al", "N", "Al", "N", "Al", "N", "Al", "N", "Al", "N", "Al", "N", "Al", "N", "Al", "N", "Al", "Al", "Al", "Al", "N", "N", "N", "N", "Al", "Al", "N", "N", "N", "N", "Al", "Al", "N", "Al", "Al", "N", "Al", "Al", "N", "N", "Al", "N", "N", "N", "Al", "Al", "N", "Al", "Sr", "Sr", "Sr", "Si", "Si", "Si", "Si", "Si", "Si", "Sr", "Sr", "Sr", "Sr", "Sr", "Sr", "Si", "Si", "Si", "Si", "Si", "Si", "Sr", "Sr", "Sr"], "cartesian_positions_angstrom": [[-9.315, 2.701, -16.425], [-1.011, 2.702, -16.36], [-5.194, 2.701, -16.362], [-11.364, 0.204, -15.586], [-7.265, 0.204, -15.59], [-3.102, 0.199, -15.475], [-9.314, 0.236, -14.183], [-0.914, 0.248, -14.062], [-5.292, 0.245, -14.064], [-3.102, 2.691, -13.466], [-7.364, 2.695, -13.343], [-11.264, 2.695, -13.341], [-9.317, 4.928, -11.31], [-9.318, 3.078, -11.233], [-0.073, 4.93, -11.213], [-6.139, 4.93, -11.212], [-12.403, 3.104, -11.134], [-6.233, 3.104, -11.134], [-3.106, 3.116, -11.082], [-3.106, 4.897, -10.897], [-10.883, 0.609, -10.429], [-7.752, 0.609, -10.428], [-10.843, 2.518, -10.314], [-7.792, 2.518, -10.314], [-1.549, 0.628, -10.274], [-1.515, 2.523, -10.305], [-4.697, 2.523, -10.305], [-4.663, 0.628, -10.274], [-10.865, 4.982, -8.576], [-7.77, 4.982, -8.575], [-10.86, 3.089, -8.509], [-7.775, 3.089, -8.509], [-1.546, 3.092, -8.483], [-4.666, 3.092, -8.483], [-1.532, 4.98, -8.465], [-4.68, 4.98, -8.465], [-9.318, 0.602, -7.664], [-12.396, 0.606, -7.629], [-3.106, 0.601, -7.612], [-6.239, 0.606, -7.628], [-9.318, 2.504, -7.622], [-3.106, 2.504, -7.613], [-12.409, 2.506, -7.618], [-6.226, 2.506, -7.618], [-6.22, 0.013, -5.828], [-6.214, 3.09, -5.823], [-3.106, 0.01, -5.816], [-3.106, 3.089, -5.818], [0.008, 0.013, -5.828], [0.002, 3.09, -5.823], [-9.318, 0.015, -5.848], [-9.318, 3.088, -5.827], [-7.765, 2.501, -4.931], [-7.765, 0.602, -4.931], [-4.659, 2.501, -4.931], [-4.659, 0.602, -4.931], [-1.553, 2.501, -4.931], [-1.553, 0.602, -4.931], [-10.871, 2.501, -4.931], [-10.871, 0.602, -4.931], [-4.659, 0.014, -3.138], [-4.659, 3.089, -3.138], [-1.553, 0.014, -3.138], [-1.553, 3.089, -3.138], [-10.871, 0.014, -3.138], [-10.871, 3.089, -3.138], [-7.765, 0.014, -3.138], [-7.765, 3.089, -3.138], [-6.212, 2.501, -2.242], [-6.212, 0.602, -2.242], [-3.106, 2.501, -2.242], [-3.106, 0.602, -2.242], [0.0, 2.501, -2.242], [0.0, 0.602, -2.242], [-9.318, 2.501, -2.242], [-9.318, 0.602, -2.242], [-3.106, 0.014, -0.448], [-3.106, 3.089, -0.448], [0.0, 0.014, -0.448], [0.0, 3.089, -0.448], [-9.318, 0.014, -0.448], [-9.318, 3.089, -0.448], [-6.212, 0.014, -0.448], [-6.212, 3.089, -0.448], [-4.659, 2.501, 0.448], [-4.659, 0.602, 0.448], [-1.553, 2.501, 0.448], [-1.553, 0.602, 0.448], [-10.871, 2.501, 0.448], [-10.871, 0.602, 0.448], [-7.765, 2.501, 0.448], [-7.765, 0.602, 0.448], [-1.553, 0.014, 2.242], [-1.553, 3.089, 2.242], [-10.871, 0.014, 2.242], [-10.871, 3.089, 2.242], [-7.765, 0.014, 2.242], [-7.765, 3.089, 2.242], [-4.659, 0.014, 2.242], [-4.659, 3.089, 2.242], [-3.106, 2.501, 3.138], [-3.106, 0.602, 3.138], [0.0, 2.501, 3.138], [0.0, 0.602, 3.138], [-9.318, 2.501, 3.138], [-9.318, 0.602, 3.138], [-6.212, 2.501, 3.138], [-6.212, 0.602, 3.138], [0.0, 0.014, 4.931], [0.0, 3.089, 4.931], [-9.318, 0.014, 4.931], [-9.318, 3.089, 4.931], [-6.212, 0.014, 4.931], [-6.212, 3.089, 4.931], [-3.106, 0.014, 4.931], [-3.106, 3.089, 4.931], [-1.561, 2.5, 5.828], [-1.555, 0.603, 5.823], [-10.871, 2.497, 5.817], [-10.871, 0.602, 5.819], [-7.757, 2.5, 5.828], [-7.763, 0.603, 5.823], [-4.659, 2.502, 5.848], [-4.659, 0.601, 5.828], [-1.567, 4.993, 7.619], [-7.751, 4.993, 7.619], [-10.871, 4.991, 7.614], [-4.659, 4.99, 7.623], [-10.87, 3.088, 7.612], [-1.58, 3.092, 7.629], [-7.738, 3.092, 7.629], [-4.659, 3.089, 7.664], [-0.021, 2.494, 8.466], [-9.297, 2.494, 8.467], [-0.007, 0.605, 8.484], [-9.311, 0.605, 8.484], [-6.202, 0.603, 8.51], [-3.116, 0.603, 8.51], [-3.111, 2.496, 8.575], [-6.207, 2.496, 8.575], [-0.004, 3.115, 10.274], [-9.28, 5.01, 10.307], [-0.038, 5.01, 10.307], [-9.314, 3.115, 10.276], [-6.185, 5.005, 10.315], [-3.134, 5.006, 10.315], [-3.094, 3.096, 10.428], [-6.224, 3.096, 10.428], [-10.872, 2.411, 10.9], [-10.871, 0.629, 11.084], [-1.574, 0.618, 11.135], [-7.744, 0.617, 11.136], [-1.481, 2.443, 11.211], [-7.836, 2.443, 11.214], [-4.659, 0.592, 11.234], [-4.659, 2.442, 11.309], [-2.704, 0.21, 13.347], [-6.604, 0.21, 13.347], [-10.861, 0.205, 13.471], [-0.628, 2.735, 14.068], [-8.676, 2.734, 14.074], [-4.655, 2.723, 14.191], [-10.864, 2.687, 15.485], [-2.602, 2.693, 15.594], [-6.703, 2.692, 15.6], [-0.532, 0.216, 16.37], [-8.774, 0.216, 16.375], [-4.652, 0.215, 16.436], [-10.862, 2.703, 18.878], [-2.58, 2.702, 18.893], [-6.728, 2.702, 18.9], [-0.506, 0.213, 19.696], [-4.656, 0.214, 19.722], [-8.796, 0.213, 19.71], [-10.862, 0.213, 21.155], [-2.578, 0.214, 21.14], [-6.728, 0.213, 21.167], [-0.506, 2.702, 21.962], [-4.654, 2.702, 21.968], [-8.796, 2.703, 21.986]]}}], "run_times": ["structure search with the learned potential PET-MAD (180 atoms): 556 s on 16 vCPUs (Intel Xeon).", "r²SCAN relaxation in our DFT code (180 atoms): 998 s on 16 vCPUs (Intel Xeon).", "r²SCAN single point in our DFT code (180 atoms): 536 s on 16 vCPUs (Intel Xeon)."]}